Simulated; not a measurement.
{"material": "amorphous SiO₂/largely crystalline HfO₂ with an oxide layer of 50% In and 50% Li", "family": "dipole layers between amorphous silica and largely crystalline hafnia", "design": {"dopant": "Li", "codopant": "In", "share": 50}, "added_cations_1e14_per_cm2": {"In": 3.63, "Li": 3.63}, "method": "Learned potentials made this structure. NEP89 quenched the two films, and PET-MAD relaxed them, and then, with every mass set to 25 u, melted the middle of the stack at 5000 K, held it at 3200 K for 4.5 ps, cooled it to 1400 K in 9 ps and then to 100 K, and relaxed it. r²SCAN at 500 eV (PAW, Γ point, dipole correction) then relaxed it for up to 12 steps, towards 0.12 eV/Å. Atoms tagged 0 stayed where the potentials put them, and those tagged 2 moved as one body. The undoped stacks' and crystalline oxides' values were calculated beforehand in the DFT code, with the same PAW files. A threshold shift is the vacuum step of a blank, which is the same stack with a layer of HfO₂, less this stack's.", "check_against_measurements": "This method missed its check: for six elements, differences between mean shifts were 0.32 V off, where 0.25 was allowed and predicting no change gives 0.44. That supports a large change's direction, and not its size. The other quantities are unchecked. No measured shift was compared for In. No measured shift was compared for Li.", "limits": "There is no silicon channel, gate metal or fixed charge, and the layer was put at the interface by hand. The potentials have no explicit long-range electrostatics. PET-MAD's energies favour large dipoles more than r²SCAN's do, so it probably exaggerates differences between layers. The slab's free faces can set its gap. The melt's height is fixed by an assumed volume for each oxide, which the added thickness mostly repeats.", "note": "This is one small glass. Its step scatters from glass to glass by 0.6 to 1.2 V, depending on the layer, so only the mean of many is a prediction. A state's shares are as the DFT code divides it among the atoms, and another division would give other shares.", "zero_of_the_shifts": "The blank only adds HfO₂ to HfO₂, which should shift nothing, yet its vacuum step lies 0.26 ± 0.05 V from that of the stack with no layer, for an unknown cause. So the zero of these shifts is unsure by about that much, and those from the blank were mostly more negative than the measured ones.", "threshold_shift_of_all_cells_V": {"mean": -0.662, "standard_error": 0.074, "cells": 127, "mean_from_the_stack_with_no_layer": -0.394}, "r2SCAN": {"vacuum_step_hafnia_less_silica_eV": -1.097, "slab_gap_eV": 3.355, "highest_filled_state_shares": {"O": 0.93, "Si": 0.04, "Hf": 0.0, "In": 0.0, "Li": 0.02}, "lowest_empty_state_shares": {"O": 0.54, "Si": 0.03, "Hf": 0.12, "In": 0.3, "Li": 0.01}, "threshold_shift_V": -0.299, "largest_force_left_eV_per_angstrom": 0.074, "dopants": {"In": {"effective_coordination_number": 5.3, "oxygen_bond_angstrom": 2.175, "share_of_its_oxygens_on_Si": 0.37, "share_of_its_oxygens_on_Hf": 0.84}, "Li": {"effective_coordination_number": 3.4, "oxygen_bond_angstrom": 1.995, "share_of_its_oxygens_on_Si": 0.5, "share_of_its_oxygens_on_Hf": 0.71}}, "Si_O_Si_bridges": 41, "oxygens_on_one_Si": 14, "O_O_bonds": 0}, "structure_from_the_learned_potentials": {"cell_angstrom": [10.5, 10.5, 28.0], "elements": "O O Si O Si O O O O O Si Si O O O O O O O Si O O Si O O O O O Si O O O O Si O Si O Si O O Si O O O Si O O O Si O Si Si Si Si Si O O O O O O O O O Si Si Si Si O Si O Si O O O Hf O O O O O O O Hf Hf O O O O O Hf Hf O O O O O O Hf Hf O O Hf O Hf O O Hf Hf O Hf Hf O O Hf O Hf O O Hf O O O O O O Hf O Hf O O Hf O O O Hf O Hf Hf O O Hf Hf O O O O In In O Li O In Li In O Li Li O O", "tags": "1110110010000111110001001100101010111010100110110100000000110000011111112122121211122221112122111121111112211221122212222121222211221112112221121111111111111111", "positions_angstrom": [[2.532, 1.369, 10.291], [10.292, 4.279, 9.544], [1.454, 0.708, 9.344], [2.556, 7.418, 8.664], [0.163, 9.392, 12.934], [7.431, 0.696, 13.47], [2.048, 0.667, 7.837], [3.734, 3.728, 5.903], [1.34, 9.607, 9.795], [0.396, 8.59, 7.619], [4.088, 7.032, 8.314], [5.14, 9.681, 6.785], [4.251, 5.845, 7.226], [0.045, 9.126, 14.544], [3.471, 6.93, 14.104], [7.828, 4.427, 12.451], [0.326, 7.178, 9.804], [0.69, 5.494, 11.834], [7.866, 5.01, 7.514], [4.957, 4.532, 6.588], [5.914, 10.472, 7.986], [8.257, 10.452, 9.176], [1.022, 4.642, 8.477], [4.654, 8.32, 7.524], [3.345, 1.955, 13.257], [6.391, 8.832, 10.143], [7.579, 8.41, 7.815], [7.849, 2.363, 8.254], [8.665, 0.849, 12.432], [9.134, 9.117, 5.743], [1.343, 10.445, 12.667], [1.551, 3.405, 7.565], [7.192, 4.44, 9.876], [1.189, 8.236, 8.968], [5.684, 7.88, 14.646], [10.352, 6.817, 11.278], [4.672, 8.248, 12.052], [7.139, 3.821, 8.334], [0.919, 2.924, 11.701], [9.204, 5.132, 5.371], [0.855, 4.2, 10.816], [6.347, 9.361, 5.709], [3.873, 10.435, 6.112], [2.096, 4.639, 9.751], [4.416, 8.245, 13.668], [7.524, 7.031, 5.628], [6.425, 6.433, 11.562], [10.414, 1.378, 9.225], [2.306, 0.413, 6.253], [3.401, 4.337, 12.178], [7.704, 5.474, 5.966], [7.001, 9.549, 8.809], [0.225, 5.644, 5.759], [2.143, 3.384, 6.023], [7.676, 8.526, 6.19], [5.615, 3.677, 7.805], [6.231, 4.824, 5.559], [2.024, 1.841, 5.52], [4.804, 6.793, 9.714], [8.469, 1.69, 11.025], [0.423, 7.21, 5.303], [0.58, 5.734, 7.353], [1.295, 9.807, 5.588], [1.266, 4.502, 5.194], [0.193, 8.676, 6.028], [5.592, 7.614, 10.867], [7.567, 5.357, 11.164], [8.792, 1.449, 9.41], [8.848, 6.35, 11.086], [7.016, 4.008, 13.79], [3.756, 9.645, 14.02], [4.113, 3.383, 13.285], [9.041, 7.019, 20.971], [0.37, 7.887, 12.339], [7.291, 9.771, 22.744], [5.544, 8.482, 22.365], [4.277, 0.401, 19.116], [2.045, 4.499, 20.781], [3.789, 1.821, 16.909], [3.795, 2.089, 22.803], [9.814, 2.025, 16.514], [1.545, 3.546, 17.512], [6.147, 3.388, 18.252], [9.047, 3.24, 22.369], [0.293, 0.655, 21.27], [5.549, 4.49, 20.784], [0.297, 2.089, 22.798], [3.913, 5.028, 17.002], [2.018, 10.026, 17.178], [7.328, 5.773, 19.188], [9.042, 8.483, 22.363], [8.841, 10.019, 18.51], [3.788, 9.773, 22.739], [7.292, 7.331, 22.791], [3.72, 5.651, 19.284], [8.452, 10.076, 16.503], [0.223, 0.499, 18.923], [7.481, 8.433, 18.548], [7.293, 5.9, 21.265], [5.569, 1.554, 17.834], [7.191, 0.599, 19.052], [9.726, 1.502, 13.521], [5.318, 9.133, 18.853], [9.122, 4.867, 17.413], [1.805, 8.88, 18.714], [3.79, 7.333, 22.791], [3.793, 4.528, 22.736], [2.045, 5.344, 18.267], [1.105, 1.574, 17.238], [0.288, 9.774, 22.735], [3.791, 5.902, 21.265], [8.233, 1.28, 15.267], [8.823, 7.29, 16.368], [7.297, 2.087, 22.806], [3.794, 0.655, 21.277], [0.295, 4.53, 22.732], [4.825, 5.97, 15.431], [5.547, 9.741, 20.786], [2.044, 7.021, 20.967], [5.547, 3.237, 22.371], [2.046, 1.769, 20.982], [6.542, 1.561, 16.135], [5.543, 7.015, 20.974], [10.245, 8.423, 18.241], [2.04, 9.745, 20.781], [9.045, 4.494, 20.781], [2.046, 3.241, 22.367], [5.546, 1.766, 20.989], [1.255, 1.876, 13.447], [5.833, 6.718, 17.09], [9.044, 1.769, 20.985], [7.294, 0.652, 21.278], [0.295, 5.943, 19.16], [0.544, 6.153, 15.032], [3.642, 8.217, 18.961], [2.042, 8.485, 22.36], [0.922, 3.682, 14.365], [5.481, 5.197, 18.478], [0.292, 5.904, 21.259], [7.298, 4.527, 22.739], [9.037, 9.744, 20.784], [8.972, 6.606, 18.355], [0.211, 7.813, 15.992], [0.293, 7.334, 22.787], [5.728, 3.143, 13.266], [6.423, 5.233, 14.641], [1.673, 1.244, 15.357], [9.937, 4.18, 15.695], [2.004, 5.352, 13.644], [1.765, 7.169, 17.323], [3.189, 3.092, 10.564], [9.306, 9.869, 12.152], [6.984, 8.432, 16.271], [3.229, 3.436, 16.241], [3.556, 0.164, 15.726], [5.367, 9.775, 16.94], [8.278, 3.85, 18.885], [3.045, 0.308, 11.828], [8.149, 3.34, 14.753], [3.77, 4.264, 14.643]]}, "structure_after_r2SCAN": {"cell_angstrom": [10.5, 10.5, 28.0], "elements": "O O Si O Si O O O O O Si Si O O O O O O O Si O O Si O O O O O Si O O O O Si O Si O Si O O Si O O O Si O O O Si O Si Si Si Si Si O O O O O O O O O Si Si Si Si O Si O Si O O O Hf O O O O O O O Hf Hf O O O O O Hf Hf O O O O O O Hf Hf O O Hf O Hf O O Hf Hf O Hf Hf O O Hf O Hf O O Hf O O O O O O Hf O Hf O O Hf O O O Hf O Hf Hf O O Hf Hf O O O O In In O Li O In Li In O Li Li O O", "tags": "1110110010000111110001001100101010111010100110110100000000110000011111112122121211122221112122111121111112211221122212222121222211221112112221121111111111111111", "positions_angstrom": [[2.478, 1.412, 10.307], [10.262, 4.301, 9.499], [1.435, 0.714, 9.343], [2.556, 7.418, 8.664], [-0.06, 9.47, 12.862], [7.166, 0.817, 13.356], [2.048, 0.667, 7.837], [3.734, 3.728, 5.903], [1.337, 9.612, 9.789], [0.396, 8.59, 7.619], [4.088, 7.032, 8.314], [5.14, 9.681, 6.785], [4.251, 5.845, 7.226], [-0.187, 9.223, 14.467], [3.187, 7.059, 13.963], [7.684, 4.502, 12.436], [0.296, 7.186, 9.776], [0.544, 5.547, 11.797], [7.866, 5.01, 7.514], [4.957, 4.532, 6.588], [5.914, 10.472, 7.986], [8.26, 10.444, 9.175], [1.022, 4.642, 8.477], [4.654, 8.32, 7.524], [3.124, 2.03, 13.338], [6.361, 8.855, 10.139], [7.579, 8.41, 7.815], [7.849, 2.363, 8.254], [8.446, 0.93, 12.378], [9.134, 9.117, 5.743], [1.097, 10.543, 12.582], [1.551, 3.405, 7.565], [7.109, 4.467, 9.862], [1.189, 8.236, 8.968], [5.388, 8.022, 14.53], [10.222, 6.866, 11.215], [4.504, 8.32, 11.942], [7.139, 3.821, 8.334], [0.732, 2.953, 11.645], [9.204, 5.132, 5.371], [0.789, 4.252, 10.799], [6.347, 9.361, 5.709], [3.873, 10.435, 6.112], [2.062, 4.673, 9.758], [4.14, 8.369, 13.534], [7.524, 7.031, 5.628], [6.342, 6.506, 11.593], [10.392, 1.369, 9.218], [2.306, 0.413, 6.253], [3.146, 4.355, 12.116], [7.704, 5.474, 5.966], [7.001, 9.549, 8.809], [0.225, 5.644, 5.759], [2.143, 3.384, 6.023], [7.676, 8.526, 6.19], [5.615, 3.677, 7.805], [6.231, 4.824, 5.559], [2.024, 1.841, 5.52], [4.811, 6.781, 9.699], [8.359, 1.757, 10.96], [0.423, 7.21, 5.303], [0.58, 5.734, 7.353], [1.295, 9.807, 5.588], [1.266, 4.502, 5.194], [0.193, 8.676, 6.028], [5.519, 7.665, 10.854], [7.452, 5.413, 11.134], [8.772, 1.452, 9.39], [8.732, 6.391, 10.97], [6.782, 4.148, 13.736], [3.47, 9.773, 13.856], [3.881, 3.466, 13.251], [8.623, 7.261, 20.837], [0.168, 7.962, 12.28], [6.873, 10.014, 22.61], [5.126, 8.725, 22.23], [3.899, 0.65, 18.976], [1.627, 4.741, 20.647], [3.401, 2.026, 16.752], [3.377, 2.331, 22.669], [9.497, 2.134, 16.44], [1.139, 3.748, 17.349], [5.734, 3.617, 18.108], [8.629, 3.482, 22.235], [-0.125, 0.897, 21.136], [5.131, 4.733, 20.65], [-0.121, 2.331, 22.664], [3.52, 5.254, 16.875], [1.713, 10.21, 17.142], [6.911, 5.986, 19.06], [8.624, 8.726, 22.229], [8.46, 10.227, 18.397], [3.37, 10.015, 22.604], [6.874, 7.573, 22.657], [3.298, 5.871, 19.158], [8.094, 10.23, 16.379], [-0.158, 0.691, 18.824], [7.081, 8.661, 18.435], [6.875, 6.142, 21.13], [5.178, 1.78, 17.678], [6.794, 0.822, 18.909], [9.471, 1.6, 13.484], [4.931, 9.37, 18.727], [8.742, 5.04, 17.319], [1.418, 9.056, 18.638], [3.372, 7.575, 22.656], [3.375, 4.77, 22.602], [1.65, 5.54, 18.139], [0.801, 1.715, 17.158], [-0.13, 10.016, 22.601], [3.373, 6.144, 21.13], [7.908, 1.428, 15.171], [8.448, 7.456, 16.258], [6.879, 2.329, 22.671], [3.376, 0.897, 21.142], [-0.123, 4.772, 22.598], [4.549, 6.124, 15.307], [5.129, 9.984, 20.652], [1.626, 7.264, 20.832], [5.129, 3.479, 22.237], [1.628, 2.011, 20.848], [6.2, 1.735, 16.01], [5.125, 7.258, 20.84], [9.847, 8.618, 18.122], [1.622, 9.987, 20.646], [8.627, 4.736, 20.647], [1.628, 3.483, 22.233], [5.128, 2.008, 20.855], [0.992, 1.963, 13.39], [5.478, 6.906, 16.968], [8.626, 2.012, 20.851], [6.876, 0.894, 21.143], [-0.093, 6.165, 19.031], [0.241, 6.244, 15.004], [3.274, 8.44, 18.887], [1.624, 8.727, 22.226], [0.696, 3.768, 14.332], [5.062, 5.42, 18.364], [-0.126, 6.146, 21.125], [6.88, 4.77, 22.605], [8.619, 9.987, 20.65], [8.572, 6.78, 18.238], [-0.148, 7.93, 15.917], [-0.125, 7.576, 22.652], [5.503, 3.277, 13.192], [6.167, 5.389, 14.544], [1.301, 1.285, 15.281], [9.697, 4.282, 15.683], [1.743, 5.446, 13.631], [1.41, 7.374, 17.236], [3.165, 3.135, 10.477], [9.064, 9.937, 12.118], [6.623, 8.622, 16.163], [2.838, 3.654, 16.128], [3.217, 0.312, 15.588], [4.962, 9.965, 16.793], [7.802, 4.057, 18.719], [2.92, 0.399, 11.931], [7.88, 3.479, 14.733], [3.541, 4.408, 14.564]]}, "run_times": ["melt and quench of 2 cells with the learned potential PET-MAD, 64 runs (160 atoms): 4,083 to 8,524 s each on 4 vCPUs (AMD EPYC).", "r²SCAN relaxation, 127 runs (160 atoms): 105 to 904 s each on 16 vCPUs (AMD EPYC, Intel Xeon).", "HSE06 single point, 4 runs (160 atoms): 442 to 1,433 s each on 16 vCPUs (AMD EPYC, Intel Xeon)."]}